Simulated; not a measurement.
{"formula": "Na3ErSb2Te6", "space_group": "C2/m", "property": "band gap", "method": {"name": "HSE06, without phonons or spin–orbit coupling, but for the values that name the coupling", "program": "our DFT code", "known_error": "In our tests on six semiconductors with 4f electrons in the core, HSE06's gap was narrower than the measured one, mostly an edge of absorption, by 0.35 eV on average and by up to 0.6."}, "notes": ["HSE06's band edges were sought on its k-mesh, at points where the ground state's bands lie at or near their edges, and where its own levels pointed to a narrower gap. So a place that symmetry doesn't fix is usually taken from those bands, and is only rough.", "Real 4f levels can lie within the gap, and absorb light below it.", "Coordinates of k are in the reciprocal axes of the conventional cell.", "The remaining notes are on the crystal's structure and ground state.", "Er is calculated as trivalent, with its 4f electrons held in the core, so their moment and levels are left out. Its PAW file is pslibrary's, regenerated with an added f projector that was set by agreement with VASP.", "The ground state's values with spin–orbit coupling are our DFT code's without it, plus the changes that VASP finds in r²SCAN, since our DFT code can't add it with our PAW files that hold 4f electrons in the core."], "caution": "The crystal's structure or ground state is in some doubt; see the notes after the results.", "values": {"band_gap_eV": 1.74, "gap_type": "indirect", "valence_top_at": "zone-boundary point k = (0, 1, 0)", "conduction_bottom_at": "near k = (0.17, 0.5, −0.17)", "least_direct_gap_eV": 2.05, "least_direct_gap_at": "zone-boundary point k = (0, 1, 0)", "band_gap_with_spin_orbit_eV": 1.62, "least_direct_gap_with_spin_orbit_eV": 1.91}, "structure": {"cell": {"a": 7.601, "b": 13.164, "c": 7.85, "beta": 108.79}, "sites": [["Na", "2a", 0, 0, 0], ["Na", "4g", 0, 0.329, 0], ["Er", "2d", 0, 0.5, 0.5], ["Sb", "4h", 0, 0.1662, 0.5], ["Te", "4i", 0.2457, 0, 0.7342], ["Te", "8j", 0.243, 0.3338, 0.7318]], "relaxed_in": "r²SCAN+rVV10", "starting_structure": "a calculated one from the Alexandria database"}, "ground_state": {"method": "r²SCAN+rVV10", "program": "our DFT code", "energy_above_hull_meV_per_atom": 3, "band_gap_eV": 1.49, "band_gap_with_spin_orbit_eV": 1.37, "magnetic_order_without_4f_moments": "none"}, "notes_on_the_results": {"notes": ["At their nearest, the two edges' k-points lie 0.29 Å⁻¹ apart.", "The gap with spin–orbit coupling is HSE06's, less the 0.12 eV that the coupling takes from the gap in VASP's r²SCAN on this structure. That is only an estimate, and may be too wide, since VASP's band edges weren't searched for. The least direct gap with it is estimated in the same way. The coupling can't be added in our DFT code, since our PAW files with 4f electrons in the core are only scalar-relativistic.", "The remaining notes are on the crystal's structure and ground state.", "The ground state's band edges weren't searched for again with spin–orbit coupling, so its gap with that may be too wide."]}, "run_times": {"this_property": ["Our DFT code, HSE06 single point with band energies, 2 runs (12 atoms, 36 k-points): 2.6 min (bands at 1 k-point) and 7.4 min (bands at 8 k-points) on 16 vCPUs (Intel Xeon)."]}}